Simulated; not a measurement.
{"material": "amorphous SiO₂/largely crystalline HfO₂ with an oxide layer of 50% B and 50% P", "family": "dipole layers between amorphous silica and largely crystalline hafnia", "design": {"dopant": "P", "codopant": "B", "share": 50}, "added_cations_1e14_per_cm2": {"B": 3.63, "P": 3.63}, "method": "Learned potentials made this structure. NEP89 quenched the two films, and PET-MAD relaxed them, and then, with every mass set to 25 u, melted the middle of the stack at 5000 K, held it at 3200 K for 4.5 ps, cooled it to 1400 K in 9 ps and then to 100 K, and relaxed it. r²SCAN at 500 eV (PAW, Γ point, dipole correction) then relaxed it for up to 12 steps, towards 0.12 eV/Å. Atoms tagged 0 stayed where the potentials put them, and those tagged 2 moved as one body. The undoped stacks' and crystalline oxides' values were calculated beforehand in the DFT code, with the same PAW files. A threshold shift is the vacuum step of a blank, which is the same stack with a layer of HfO₂, less this stack's. In trials with P alone, no chain of bonds joined the silica to the hafnia in 3 of 16 cells. The shift of such a cell is that of two separate faces with the oxide between them, and not of a bonded gate stack.", "check_against_measurements": "This method missed its check: for six elements, differences between mean shifts were 0.32 V off, where 0.25 was allowed and predicting no change gives 0.44. That supports a large change's direction, and not its size. The other quantities are unchecked. No measured shift was compared for B. No measured shift was compared for P.", "limits": "There is no silicon channel, gate metal or fixed charge, and the layer was put at the interface by hand. The potentials have no explicit long-range electrostatics. PET-MAD's energies favour large dipoles more than r²SCAN's do, so it probably exaggerates differences between layers. The slab's free faces can set its gap. The melt's height is fixed by an assumed volume for each oxide, which the added thickness mostly repeats.", "note": "This is one small glass. Its step scatters from glass to glass by 0.6 to 1.2 V, depending on the layer, so only the mean of many is a prediction. A state's shares are as the DFT code divides it among the atoms, and another division would give other shares.", "zero_of_the_shifts": "The blank only adds HfO₂ to HfO₂, which should shift nothing, yet its vacuum step lies 0.26 ± 0.05 V from that of the stack with no layer, for an unknown cause. So the zero of these shifts is unsure by about that much, and those from the blank were mostly more negative than the measured ones.", "threshold_shift_of_all_cells_V": {"mean": -0.343, "standard_error": 0.113, "cells": 126, "mean_from_the_stack_with_no_layer": -0.078}, "r2SCAN": {"vacuum_step_hafnia_less_silica_eV": -1.089, "slab_gap_eV": 3.911, "highest_filled_state_shares": {"O": 0.95, "Si": 0.0, "Hf": 0.05, "P": 0.0, "B": 0.0}, "lowest_empty_state_shares": {"O": 0.36, "Si": 0.01, "Hf": 0.58, "P": 0.03, "B": 0.02}, "threshold_shift_V": 0.091, "largest_force_left_eV_per_angstrom": 0.114, "dopants": {"B": {"effective_coordination_number": 2.95, "oxygen_bond_angstrom": 1.371, "share_of_its_oxygens_on_Si": 0.2, "share_of_its_oxygens_on_Hf": 0.4}, "P": {"effective_coordination_number": 3.92, "oxygen_bond_angstrom": 1.539, "share_of_its_oxygens_on_Si": 0.0, "share_of_its_oxygens_on_Hf": 0.8}}, "Si_O_Si_bridges": 47, "oxygens_on_one_Si": 2, "O_O_bonds": 0}, "structure_from_the_learned_potentials": {"cell_angstrom": [10.5, 10.5, 30.0], "elements": "O O Si Si Si Si O Si O O O Si O O O O O O O O Si Si Si Si O O O O O O O Si O O O O O O Si O Si O O O Si Si Si Si O O Si Si Si O O O Si O O O O O O Si Si Si O O O O O O Hf O O O Hf O Hf O O Hf Hf O Hf O O O O Hf O Hf Hf O O O O O O O O O O O O O O O O Hf O O Hf Hf O Hf O O O O Hf Hf Hf O Hf Hf Hf Hf O O O O O O Hf O O O O Hf Hf O O Hf O O O P P O B O B B B O O O O O O O O P O O O P", "tags": "010000111110011101010010010000100010011011011011111011111011000100110000112111222221222122211122112221212111111212222112121212211211222112112121111111111111111111111111", "positions_angstrom": [[1.488, 1.186, 7.184], [3.652, 1.484, 10.095], [5.208, 3.607, 6.528], [2.001, 6.512, 8.749], [0.108, 1.765, 7.879], [2.524, 10.424, 6.958], [0.351, 3.82, 11.319], [8.073, 1.186, 12.19], [3.588, 3.25, 12.024], [4.034, 0.56, 12.517], [6.939, 2.341, 12.17], [10.142, 4.735, 8.179], [2.964, 9.984, 8.477], [9.778, 8.863, 10.471], [4.814, 9.651, 10.448], [0.166, 0.519, 18.827], [0.076, 7.246, 5.385], [9.006, 8.396, 12.883], [6.92, 10.474, 6.397], [6.073, 9.28, 12.831], [5.449, 0.636, 6.731], [6.545, 5.991, 6.67], [4.161, 4.749, 11.76], [3.738, 6.014, 6.393], [5.057, 3.62, 8.145], [6.686, 3.892, 10.141], [7.717, 6.801, 5.914], [5.443, 2.107, 6.051], [2.614, 6.814, 5.561], [1.752, 9.341, 6.027], [2.327, 7.178, 10.178], [5.653, 4.68, 9.208], [9.348, 0.839, 7.369], [1.266, 7.563, 7.753], [7.354, 8.06, 11.014], [9.539, 5.99, 7.358], [3.376, 6.123, 7.978], [3.638, 8.383, 12.319], [9.603, 4.83, 11.028], [9.103, 8.836, 6.5], [4.667, 9.601, 12.069], [0.234, 1.783, 9.508], [10.342, 3.314, 7.398], [9.566, 1.696, 11.92], [6.905, 3.894, 11.737], [9.23, 7.217, 6.314], [3.25, 1.717, 11.644], [7.361, 8.247, 12.681], [4.434, 5.13, 10.197], [9.194, 4.539, 9.482], [0.339, 2.203, 11.086], [4.172, 0.146, 9.356], [2.544, 7.32, 11.784], [8.351, 4.55, 12.026], [9.978, 6.364, 11.272], [1.128, 7.92, 12.344], [10.108, 7.901, 11.764], [7.96, 9.428, 8.594], [1.648, 1.539, 11.764], [7.791, 0.107, 11.008], [6.523, 4.466, 6.102], [3.907, 4.44, 5.965], [3.986, 0.092, 6.211], [8.198, 9.25, 10.194], [1.427, 7.761, 6.136], [8.323, 10.082, 7.167], [5.673, 4.73, 12.401], [3.111, 5.865, 12.316], [5.176, 6.732, 6.203], [1.083, 5.178, 8.789], [6.45, 5.825, 8.321], [5.37, 0.556, 8.35], [3.313, 3.186, 16.073], [4.429, 4.146, 14.806], [7.518, 4.207, 22.793], [2.431, 7.884, 19.781], [3.214, 8.951, 18.125], [4.039, 4.629, 19.32], [7.518, 7.988, 24.172], [0.523, 6.741, 22.59], [4.018, 4.213, 22.802], [5.769, 5.324, 23.076], [4.016, 7.991, 24.178], [9.524, 8.156, 20.486], [5.768, 0.08, 23.085], [0.518, 4.212, 22.802], [9.268, 1.442, 24.565], [5.528, 2.43, 20.091], [2.267, 1.447, 24.572], [4.018, 2.743, 24.196], [5.768, 1.444, 24.562], [0.563, 6.964, 20.464], [6.023, 4.137, 19.308], [5.63, 3.341, 17.24], [2.268, 9.139, 24.609], [2.268, 3.892, 24.615], [4.463, 1.523, 16.193], [2.706, 7.513, 16.529], [9.264, 3.887, 24.614], [0.521, 9.466, 22.792], [4.01, 1.494, 22.609], [5.842, 5.366, 20.879], [2.266, 6.697, 24.556], [2.522, 2.587, 20.412], [7.516, 1.489, 22.607], [7.594, 5.292, 18.114], [2.95, 4.999, 17.021], [10.016, 3.511, 17.145], [9.252, 0.718, 21.033], [4.132, 6.577, 20.399], [9.305, 9.695, 17.167], [4.006, 6.742, 22.592], [7.002, 9.469, 17.451], [0.52, 7.989, 24.177], [5.77, 9.135, 24.604], [2.268, 0.085, 23.09], [7.518, 9.462, 22.786], [0.221, 3.226, 19.841], [2.184, 0.155, 21.048], [4.016, 9.466, 22.792], [2.082, 4.201, 19.349], [0.518, 2.742, 24.197], [9.36, 4.478, 19.147], [9.269, 6.692, 24.544], [3.955, 1.125, 20.463], [9.268, 5.323, 23.076], [2.268, 5.329, 23.081], [7.504, 8.215, 20.51], [3.555, 0.253, 18.783], [5.771, 3.889, 24.615], [7.514, 9.933, 19.465], [7.891, 3.117, 19.616], [5.766, 6.695, 24.543], [0.52, 1.494, 22.61], [7.518, 2.74, 24.193], [2.215, 5.525, 20.951], [6.53, 1.048, 17.743], [9.267, 9.132, 24.602], [5.524, 7.952, 20.482], [7.366, 1.254, 20.419], [9.27, 0.079, 23.085], [1.404, 2.998, 15.369], [7.516, 6.736, 22.588], [0.654, 1.388, 20.547], [1.873, 2.72, 17.675], [6.821, 1.892, 15.399], [0.201, 1.153, 16.451], [0.642, 2.641, 16.681], [5.89, 1.919, 16.671], [9.404, 5.496, 20.848], [7.315, 0.638, 14.867], [8.018, 0.634, 13.704], [7.529, 6.562, 17.6], [5.286, 5.118, 15.167], [7.119, 6.467, 15.024], [1.381, 9.566, 17.247], [4.777, 6.242, 15.856], [5.124, 9.081, 17.442], [7.088, 10.021, 15.538], [5.733, 0.193, 21.067], [7.5, 7.61, 18.474], [6.618, 5.173, 14.963], [4.27, 6.821, 18.235], [3.629, 6.395, 16.899], [7.082, 7.173, 13.87], [0.58, 5.672, 18.853], [7.524, 6.982, 16.256], [0.107, 10.355, 17.466]]}, "structure_after_r2SCAN": {"cell_angstrom": [10.5, 10.5, 30.0], "elements": "O O Si Si Si Si O Si O O O Si O O O O O O O O Si Si Si Si O O O O O O O Si O O O O O O Si O Si O O O Si Si Si Si O O Si Si Si O O O Si O O O O O O Si Si Si O O O O O O Hf O O O Hf O Hf O O Hf Hf O Hf O O O O Hf O Hf Hf O O O O O O O O O O O O O O O O Hf O O Hf Hf O Hf O O O O Hf Hf Hf O Hf Hf Hf Hf O O O O O O Hf O O O O Hf Hf O O Hf O O O P P O B O B B B O O O O O O O O P O O O P", "tags": "010000111110011101010010010000100010011011011011111011111011000100110000112111222221222122211122112221212111111212222112121212211211222112112121111111111111111111111111", "positions_angstrom": [[1.488, 1.186, 7.184], [3.645, 1.487, 10.072], [5.208, 3.607, 6.528], [2.001, 6.512, 8.749], [0.108, 1.765, 7.879], [2.524, 10.424, 6.958], [0.308, 3.778, 11.316], [8.048, 1.122, 12.144], [3.514, 3.248, 11.956], [4.013, 0.555, 12.498], [6.924, 2.289, 12.171], [10.142, 4.735, 8.179], [2.964, 9.984, 8.477], [9.73, 8.833, 10.517], [4.787, 9.638, 10.446], [0.128, 0.026, 18.509], [0.076, 7.246, 5.385], [8.91, 8.262, 12.897], [6.92, 10.474, 6.397], [6.015, 9.181, 12.799], [5.449, 0.636, 6.731], [6.545, 5.991, 6.67], [4.112, 4.736, 11.713], [3.738, 6.014, 6.393], [5.057, 3.62, 8.145], [6.665, 3.858, 10.136], [7.717, 6.801, 5.914], [5.443, 2.107, 6.051], [2.614, 6.814, 5.561], [1.752, 9.341, 6.027], [2.292, 7.174, 10.184], [5.653, 4.68, 9.208], [9.348, 0.839, 7.369], [1.266, 7.563, 7.753], [7.305, 8.005, 10.967], [9.539, 5.99, 7.358], [3.376, 6.123, 7.978], [3.556, 8.393, 12.307], [9.565, 4.79, 11.02], [9.103, 8.836, 6.5], [4.618, 9.575, 12.06], [0.23, 1.762, 9.498], [10.342, 3.314, 7.398], [9.537, 1.634, 11.874], [6.869, 3.84, 11.734], [9.23, 7.217, 6.314], [3.224, 1.701, 11.612], [7.278, 8.119, 12.641], [4.42, 5.143, 10.17], [9.176, 4.529, 9.465], [0.314, 2.166, 11.075], [4.172, 0.146, 9.356], [2.488, 7.302, 11.795], [8.31, 4.508, 12.012], [9.946, 6.319, 11.258], [1.066, 7.868, 12.371], [10.049, 7.841, 11.788], [7.96, 9.428, 8.594], [1.626, 1.5, 11.742], [7.718, 0.078, 10.953], [6.523, 4.466, 6.102], [3.907, 4.44, 5.965], [3.986, 0.092, 6.211], [8.158, 9.211, 10.188], [1.427, 7.761, 6.136], [8.323, 10.082, 7.167], [5.616, 4.677, 12.354], [3.079, 5.848, 12.304], [5.176, 6.732, 6.203], [1.083, 5.178, 8.789], [6.45, 5.825, 8.321], [5.37, 0.556, 8.35], [3.29, 2.691, 15.784], [4.524, 3.621, 14.6], [7.395, 3.673, 22.51], [2.349, 7.343, 19.459], [3.164, 8.438, 17.822], [3.9, 4.13, 19.05], [7.396, 7.454, 23.889], [0.4, 6.207, 22.308], [3.895, 3.679, 22.52], [5.646, 4.789, 22.794], [3.893, 7.457, 23.895], [9.405, 7.62, 20.266], [5.646, -0.455, 22.802], [0.395, 3.678, 22.52], [9.145, 0.908, 24.282], [5.406, 1.939, 19.894], [2.144, 0.913, 24.29], [3.895, 2.209, 23.913], [5.645, 0.91, 24.28], [0.427, 6.413, 20.175], [5.894, 3.618, 19.07], [5.393, 2.806, 17.062], [2.145, 8.605, 24.326], [2.145, 3.357, 24.333], [4.386, 0.973, 15.905], [2.663, 7.02, 16.219], [9.142, 3.353, 24.331], [0.398, 8.932, 22.51], [3.888, 0.96, 22.327], [5.71, 4.842, 20.616], [2.144, 6.162, 24.273], [2.402, 2.043, 20.115], [7.394, 0.955, 22.324], [7.48, 4.798, 17.791], [2.905, 4.517, 16.663], [9.966, 2.985, 16.815], [9.132, 0.187, 20.743], [3.996, 6.061, 20.115], [9.285, 9.141, 16.901], [3.883, 6.208, 22.309], [6.95, 8.95, 17.189], [0.397, 7.455, 23.894], [5.647, 8.601, 24.321], [2.145, -0.449, 22.807], [7.395, 8.928, 22.503], [0.093, 2.682, 19.541], [2.071, -0.381, 20.762], [3.893, 8.932, 22.51], [1.96, 3.663, 19.082], [0.395, 2.208, 23.914], [9.252, 3.94, 18.83], [9.146, 6.158, 24.262], [3.846, 0.59, 20.193], [9.145, 4.789, 22.794], [2.145, 4.795, 22.798], [7.377, 7.736, 20.29], [3.491, -0.276, 18.501], [5.648, 3.355, 24.332], [7.423, 9.422, 19.19], [7.766, 2.599, 19.308], [5.643, 6.161, 24.26], [0.397, 0.96, 22.327], [7.395, 2.206, 23.91], [2.074, 4.997, 20.675], [6.39, 0.536, 17.558], [9.144, 8.598, 24.32], [5.41, 7.41, 20.233], [7.249, 0.744, 20.133], [9.147, -0.455, 22.803], [1.375, 2.481, 15.056], [7.393, 6.202, 22.306], [0.533, 0.851, 20.264], [1.822, 2.214, 17.369], [6.759, 1.529, 15.292], [0.148, 0.634, 16.132], [0.602, 2.124, 16.36], [5.756, 1.407, 16.488], [9.306, 4.944, 20.542], [7.316, 0.335, 14.734], [8.051, 0.464, 13.605], [7.42, 6.098, 17.378], [5.314, 4.668, 14.908], [7.031, 6.158, 14.813], [1.36, 9.083, 16.932], [4.724, 5.789, 15.522], [5.078, 8.577, 17.126], [7.121, 9.665, 15.322], [5.628, -0.347, 20.777], [7.41, 7.095, 18.295], [6.649, 4.823, 14.73], [4.239, 6.295, 17.924], [3.589, 5.905, 16.582], [6.944, 6.931, 13.7], [0.467, 5.133, 18.556], [7.402, 6.648, 16.065], [0.071, 9.846, 17.155]]}, "run_times": ["melt and quench of 2 cells with the learned potential PET-MAD, 64 runs (168 atoms): 2,124 to 6,098 s each on 4 vCPUs (AMD EPYC, Intel Xeon).", "r²SCAN relaxation, 128 runs (168 atoms): 118 to 1,279 s each on 16 vCPUs (AMD EPYC, Intel Xeon).", "HSE06 single point, 4 runs (168 atoms): 417 to 1,063 s each on 16 vCPUs (AMD EPYC, Intel Xeon)."]}